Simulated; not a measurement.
{"formula": "LiBaSbSe3", "space_group": "Pbam", "property": "Mössbauer parameters", "of": {"nucleus": "121Sb"}, "method": {"name": "r²SCAN+rVV10", "program": "dft", "known_error": "In our tests its isomer shifts missed 16 measured ones by 0.5 mm/s on average, and its quadrupole couplings missed 83 measured ones of various elements, three of them Sb's, by 10% in the median."}, "notes": ["The parameters are for atoms at rest. Velocities are for the γ ray of 37.13 keV. The coupling is eQVzz, for the ground level's tabulated quadrupole moment Q of −543 mb (Stone, IAEA, INDC(NDS)-0833, 2021). A site's number counts its element's sites in the structure's order.", "The isomer shift is against InSb, from the density at the nucleus by a straight line that is fitted to the measured shifts of 16 sites. In our tests that line put InSb itself at +0.47 mm/s, and not at zero. How well it ranks similar crystals hasn't been tested.", "Spin–orbit coupling is left out, which can move the gradients at and beside Sb. In our tests it moved some heavy elements' by next to nothing, and Bi's in Bi₂Se₃ by over half.", "The remaining notes are on the crystal's structure and ground state.", "The gap in r²SCAN+rVV10 is typically 20 to 30% too narrow, by our tests."], "values": {"sites": {"Sb1": {"isomer_shift_mm_per_s": -3.39, "quadrupole_coupling_mm_per_s": 10.46, "Vzz_1e21_V_per_m2": -23.9, "asymmetry": 0.13, "Vzz_axis": "at 62° to its shortest bond (to Se)"}, "Sb2": {"isomer_shift_mm_per_s": -3.33, "quadrupole_coupling_mm_per_s": 10.1, "Vzz_1e21_V_per_m2": -23.0, "asymmetry": 0.13, "Vzz_axis": "at 57° to its shortest bond (to Se)"}}, "mean_isomer_shift_mm_per_s": -3.36}, "structure": {"cell": {"a": 12.152, "b": 12.715, "c": 9.096}, "sites": [["Li", "8i", 0.2327, 0.1842, 0.2448], ["Ba", "4g", 0.0068, 0.334, 0], ["Ba", "4h", 0.1713, 0.9808, 0.5], ["Sb", "4g", 0.2023, 0.9648, 0], ["Sb", "4h", 0.0019, 0.7157, 0.5], ["Se", "4g", 0.2357, 0.765, 0], ["Se", "4h", 0.2146, 0.7288, 0.5], ["Se", "8i", 0.0223, 0.1523, 0.2858], ["Se", "8i", 0.1607, 0.5051, 0.2096]], "relaxed_in": "r²SCAN+rVV10", "starting_structure": "a measured one from the Crystallography Open Database"}, "ground_state": {"method": "r²SCAN+rVV10", "program": "dft", "energy_above_hull_meV_per_atom": 0, "magnetic_order": "none"}, "notes_on_the_results": {"notes": ["By Löwdin's projections, Sb1's valence shell holds 1.76 s and 2.61 p electrons, of which the p orbital along the axis of Vzz holds 1.06 electrons, and the two across it 0.78 each on average; Sb2's valence shell holds 1.77 s and 2.62 p electrons, of which the p orbital along the axis of Vzz holds 1.06 electrons, and the two across it 0.78 each on average. These counts move charge from anions to cations, so they compare only between sites with like neighbours, and to about 0.03 electron. In our tests such counts followed large changes of a gradient, but not always those of about 10%. In a few test crystals an s electron was worth about −19 mm/s of shift, and a p electron +1."]}, "run_times": {"this_property": ["r²SCAN+rVV10 single point with electric field gradients (48 atoms, 36 k-points): 98 s on 16 vCPUs (Intel Xeon).", "r²SCAN+rVV10 single point (48 atoms, 36 k-points): 2.2 min on 16 vCPUs (Intel Xeon).", "Together these used 61 vCPU-minutes."]}}